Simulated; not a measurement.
{"formula": "Cs3Mn2H9", "space_group": "P6_3/mmc", "property": "band gap and magnetic moments under pressure", "method": {"name": "r²SCAN, from cells of slightly less and more volume with the shape and atoms relaxed, at 0 K", "program": "dft", "known_error": "In our tests of r²SCAN on nine mostly stiff crystals without moments, the gap's dE/d ln V was on average 1.0 eV from the measured one and its dE/dP 7 meV per GPa, though a soft crystal's error per GPa can be many times that, and those tests say nothing of a magnet's slopes."}, "notes": ["The remaining notes are on the crystal's structure and ground state.", "r²SCAN can choose the wrong magnetic order, or give one to a crystal that really has none."], "caution": "Some of these results are doubtful; see the notes after them.", "structure": {"cell": {"a": 6.418, "c": 15.388}, "sites": [["Cs", "2b", 0, 0, 0.25], ["Cs", "4f", "1/3", "2/3", 0.0766], ["Mn", "4f", "1/3", "2/3", 0.6629], ["H", "6h", 0.5596, 0.1192, 0.25], ["H", "12k", 0.1993, 0.3986, 0.6094]], "relaxed_in": "r²SCAN", "starting_structure": "a guess, made by putting other elements into another crystal's structure, and relaxing or resizing it with learned potentials"}, "values": {"gap_slope_with_pressure_meV_per_GPa": -67.9, "gap_slope_with_log_volume_eV": 0.86, "least_direct_gap_slope_with_log_volume_eV": 0.58, "log_moment_slope_with_log_volume": 0.07, "hydrostatic_bulk_modulus_GPa": 12.6}, "ground_state": {"method": "r²SCAN", "program": "dft", "energy_above_hull_meV_per_atom": 0, "band_gap_eV": 1.4, "magnetic_order": "antiferromagnetic"}, "notes_on_the_results": {"notes": ["With 2% less and more volume (steps of 0.02 in ln V), and the shape and atoms relaxed, in the same magnetic order, the pressure changes by +0.26 and −0.24 GPa, which is a bulk modulus of 12.6 GPa. Each 1% of volume changes a by 0.31% and c by 0.39%.", "The r²SCAN gap changes by −18 meV when squeezed and by +16 meV when stretched, so dE/d ln V is 0.86 eV and dE/dP is −67.9 meV per GPa.", "The least direct gap changes by −12 meV when squeezed and by +11 meV when stretched, so its dE/d ln V is 0.58 eV and its dE/dP is −46.4 meV per GPa.", "The integral of the spin density's size, which is 0.62 μB per atom, changes by −0.14% when squeezed and by +0.14% when stretched, so d ln m/d ln V is 0.07.", "A slope of under 1 eV in the volume is within the method's error, so even its sign is unsure.", "The remaining notes are on the crystal's structure and ground state.", "Without a U, the gap in r²SCAN of a compound with moments on an open d shell can be several times too narrow."]}, "run_times": {"this_property": ["r²SCAN relaxation in a fixed cell, 6 runs (56 atoms, 36 k-points, spin-polarised): from 16 s (2 steps) to 85 s (4 steps) on 16 vCPUs, summing to 5.1 min.", "r²SCAN single point with band energies, 3 runs (56 atoms, 36 k-points, bands at 41 k-points, spin-polarised): 37 to 72 s each on 16 vCPUs, summing to 2.9 min.", "Together these used 2.1 vCPU-hours."]}}